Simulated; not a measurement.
{"material": "P31c Si₃N₄(10-10) on Fm-3m Al(110), which rearranged", "what": "A dielectric film's permittivity, and the inverse capacitance of its ideal interface, calculated in r²SCAN+rVV10", "check_against_measurements": "The interface capacitance from this method failed its check against measurements, so it is only an ideal, abrupt interface's and shouldn't be taken for a real device's. On six measured capacitors it did worse than guessing, being about 60 m²/F too low for two of amorphous Al₂O₃, for which sapphire stood in, and from 7 too low to 9 too high for the others. The permittivities were far better than guessing, but also missed the bars that were set beforehand: the static one through a few crystals with soft modes, and the electronic one narrowly.", "cell": {"method": "Both lattices are from r²SCAN+rVV10 in VASP, and the electrode is strained to fit the film. This is the pair's smallest fit, whose faces needn't be those that would grow. The learned potential PET-MAD, with D3's dispersion, relaxed 32 placings and chose the endings and how the two lie. r²SCAN+rVV10 in our DFT code then relaxed the stack to 0.01 eV/Å, within any symmetry that it nearly had, and with the electrode's last 3 Å held where that potential left it. The DFT runs have no spin. It wasn't searched for unstable modes, and nothing tests whether the two would react.", "film": {"bulk_lattice_lengths_A": [7.744, 7.744, 5.614], "atoms": 112, "thickness_between_outer_atoms_A": 26.2, "plane_at_the_interface_before_relaxing": "1 Si"}, "electrode": {"bulk_lattice_lengths_A": [3.978, 3.978, 3.978], "atoms": 28, "thickness_between_outer_atoms_A": 10.3, "plane_at_the_interface_before_relaxing": "4 Al", "strain_in_the_plane": "−0.2% and −2.7%"}, "shortest_distance_across": "1.80 Å, from the electrode's Al to the film's N"}, "warnings": ["Some of these results are doubtful; see the notes after them."], "definitions": "The permittivity is along the film's normal. For a film of thickness t, 1/C per area is t/(ε ε₀) plus this one interface's inverse capacitance, and a capacitor's other interface adds its own. t counts from where the film would begin if all its atoms had the density of its middle, and each Å by which that plane is moved into the film adds 11.29/ε m²/F. A negative value only means that the film acts thinner than t. The added oxide thickness is the same quantity in Å of SiO₂. The electrode's imperfect screening is included. A small part of that, the Fermi level's rise within its bands, was worked out from its levels outside the program. Here t counts from -0.00 Å above the electrode's highest atom. Our DFT code's own output counts t from the input's dielectric_boundary, midway between the two sides, and lacks that small part, so it prints another value.", "with_relaxed_ions": {"method": "r²SCAN+rVV10, on 5×4 k-points with 0.15 eV of Gaussian smearing. A charged sheet over the film draws in 3×10¹² electrons per cm², and the values come from a straight line through the potential's change in the film. The ions relax in its field, at 0 K, with the film free along its normal and in shear but clamped in its plane. Constant forces cancel those that the first relaxation left.", "program": "Our DFT code (PAW, 500 eV)", "known_error": "The permittivity was a median of 4% from measurements at room temperature, on 39 crystals, but four of the five measured above 30 came out 18 to 110% too high. The inverse capacitance failed its check, and in trials on about 40 stacks a thicker film, a tighter relaxation or an electrode's finer k-mesh moved it by up to 0.8 m²/F, but for one that then fell into another structure.", "errors_from_the_lines_bend_and_any_leak_alone": {"permittivity": 0.01, "inverse_capacitance_m2_per_F": 0.03}, "static_permittivity": 7.84, "inverse_interface_capacitance_m2_per_F": 0.1, "added_oxide_thickness_A": 0.0}, "with_frozen_ions": {"method": "r²SCAN+rVV10, on 5×4 k-points with 0.15 eV of Gaussian smearing. A charged sheet over the film draws in 3×10¹² electrons per cm², and the values come from a straight line through the potential's change in the film. The ions are frozen.", "program": "Our DFT code (PAW, 500 eV)", "known_error": "The permittivity was 5% too high on average, against 36 measured crystals. This inverse capacitance wasn't compared with measurements. A k-mesh twice as fine moved it by up to 0.3 m²/F on ten electrodes. VASP repeated it within 0.5 on five of the six stacks that had a value in both codes.", "errors_from_the_lines_bend_and_any_leak_alone": {"permittivity": 0.008, "inverse_capacitance_m2_per_F": 0.07}, "electronic_permittivity": 4.07, "inverse_interface_capacitance_m2_per_F": 0.0, "added_oxide_thickness_A": 0.0}, "bulk_crystal": {"method": "The dielectric response of the film's bulk crystal in r²SCAN+rVV10, along the film's normal, at 0 K and in a fixed cell", "program": "our DFT code", "known_error": "Against measurements, the electronic value was 5% too high on average (41 crystals). The static one was a median of 5% off (43), but up to 60% too high where a mode is soft, and over three times too high in rutile.", "pressure_at_this_lattice_GPa": 0.0, "static_permittivity": 7.84, "electronic_permittivity": 4.07}, "structure": {"about": "As relaxed above. The first 112 atoms are the film's.", "cell_in_the_plane_A": [[5.614, 0.0], [0.0, 7.744]], "symbols": "Si Si N N N N N Si Si Si Si N N N N N N Si Si Si Si N N N N N Si Si Si Si N N N N N Si Si Si Si N N N N N N Si Si Si Si N N N N N Si Si Si Si N N N N N Si Si Si Si N N N N N N Si Si Si Si N N N N N Si Si Si Si N N N N N Si Si Si Si N N N N N N Si Si Si Si N N N N N Si Si Al Al Al Al Al Al Al Al Al Al Al Al Al Al Al Al Al Al Al Al Al Al Al Al Al Al Al Al", "positions_A": "5.62 4.22 42.46; 2.70 5.79 41.83; 1.64 4.51 42.31; 4.33 5.09 41.99; 2.25 7.28 42.19; 0.13 2.60 41.96; 3.00 2.03 41.61; 1.73 3.03 41.35; 4.50 2.14 40.85; 4.46 5.02 40.17; 2.71 0.43 40.88; 4.39 0.57 40.18; 2.95 5.75 40.02; 1.63 3.43 39.67; 4.51 3.40 39.66; 0.22 5.88 39.68; 1.51 0.69 39.57; 5.63 -0.19 39.27; 1.65 5.06 39.15; 1.65 2.11 38.59; 4.48 3.09 37.98; 0.26 2.20 37.55; 3.05 2.19 37.58; 5.35 -0.41 37.55; 1.59 5.17 37.42; 4.37 4.61 37.13; 5.65 5.77 36.87; 5.64 0.90 36.45; 2.84 4.79 36.29; 2.83 1.85 35.90; 1.56 0.71 35.62; 4.36 1.23 35.33; 2.53 3.43 35.26; 0.24 6.11 35.18; 3.06 6.06 35.13; 1.67 6.99 34.72; 4.48 5.99 34.15; 4.48 1.18 33.60; 2.84 3.65 33.57; 4.38 4.46 33.33; 3.06 2.01 33.04; 1.68 7.30 33.02; 4.49 7.30 33.02; 0.25 2.01 33.00; 1.57 4.46 32.72; 5.65 3.65 32.47; 1.68 1.18 32.44; 1.68 5.98 31.90; 4.49 6.98 31.32; 0.26 6.05 30.90; 3.06 6.09 30.88; 5.33 3.43 30.78; 1.57 1.24 30.71; 4.37 0.71 30.40; 5.65 1.86 30.13; 5.65 4.77 29.75; 2.84 0.90 29.58; 2.84 5.73 29.20; 1.57 4.58 28.93; 4.37 5.11 28.62; 2.52 7.30 28.55; 0.26 2.22 28.45; 3.06 2.18 28.43; 1.68 3.11 28.01; 4.48 2.11 27.43; 4.49 5.05 26.89; 2.84 -0.23 26.86; 4.37 0.58 26.62; 3.06 5.88 26.33; 1.68 3.42 26.31; 4.49 3.42 26.31; 0.26 5.88 26.29; 1.57 0.58 26.01; 5.65 -0.23 25.76; 1.68 5.05 25.74; 1.68 2.11 25.19; 4.48 3.11 24.61; 0.25 2.18 24.20; 3.06 2.22 24.17; 5.33 -0.45 24.08; 1.57 5.11 24.00; 4.37 4.58 23.70; 5.65 5.72 23.43; 5.65 0.90 23.04; 2.84 4.77 22.88; 2.84 1.86 22.49; 1.56 0.71 22.22; 4.37 1.25 21.93; 2.53 3.44 21.83; 0.26 6.08 21.74; 3.07 6.05 21.72; 1.68 6.98 21.31; 4.49 5.99 20.73; 4.48 1.20 20.20; 2.84 3.67 20.14; 4.38 4.47 19.88; 3.06 2.02 19.63; 1.69 -0.45 19.61; 4.49 -0.43 19.63; 0.26 2.03 19.62; 1.58 4.47 19.25; 0.05 3.66 19.03; 1.67 1.19 19.08; 1.68 6.01 18.43; 4.48 7.00 17.93; 0.27 6.16 17.46; 3.06 6.17 17.39; 5.34 3.41 17.35; 1.55 1.25 17.34; 4.36 0.77 17.09; 5.65 1.86 16.69; 2.87 1.08 16.27; 2.82 5.53 6.00; 4.22 7.46 7.37; 2.81 1.65 8.84; 4.23 7.45 10.29; 2.80 1.61 11.65; 4.25 7.54 13.35; 2.90 2.31 14.19; 2.82 1.66 6.00; 4.22 3.59 7.37; 2.81 5.53 8.84; 4.21 3.62 10.31; 2.82 5.61 11.78; 4.27 4.61 13.91; 2.76 6.15 15.55; 0.01 5.53 6.00; 1.41 7.46 7.37; 0.01 1.65 8.84; 1.41 7.46 10.27; 0.01 1.66 11.64; 1.45 7.53 13.42; 0.08 2.16 14.24; 0.01 1.66 6.00; 1.41 3.59 7.37; 0.01 5.53 8.84; 1.42 3.62 10.30; 0.03 5.60 11.80; 1.40 4.56 13.95; 5.47 4.84 16.26"}, "notes_on_the_results": {"warnings": ["The electrode's bonds have changed by 0.33 Å rms since it was joined, so it may no longer have the named structure."]}, "run_times": ["structure search with the learned potential PET-MAD and D3 (140 atoms): 543 s on 16 vCPUs (AMD EPYC).", "r²SCAN+rVV10 relaxation of the stack in our DFT code (140 atoms): 575 s on 16 vCPUs (AMD EPYC).", "r²SCAN+rVV10 gating of the stack with frozen ions in our DFT code (140 atoms): 476 s on 16 vCPUs (AMD EPYC).", "r²SCAN+rVV10 gating of the stack with relaxed ions in our DFT code (140 atoms): 1,239 s on 32 vCPUs (AMD EPYC).", "r²SCAN+rVV10 dielectric response of the bulk crystal in our DFT code (28 atoms): 87 s on 16 vCPUs (AMD EPYC)."]}